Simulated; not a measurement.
{"series": "A free film of wurtzite (P6₃mc) GaN with (11-20) faces, 10 layers of cations thick, at its crystal's own lattice, with n × (H2O taken up) on each face of the cell", "what_changes": "the number n", "about": "These values are gathered from the members' own records, and the series may have further members that aren't given here. A pair of members is compared in the methods that have both. The methods disagree on it if two put it in opposite orders, each by more than any stated margin, and it's otherwise too close to tell if one is within that margin. Signs are counted likewise. A percentage is null where the mean size is within the margin. Agreement between methods doesn't show that they're right.", "quantities": [{"quantity": "the mean surface energy of its two faces, against free H2O at 0 K, in J/m²", "methods_and_checks": ["Single points, in VASP unless another code is named, on r²SCAN+rVV10 structures that the learned potential PET-MAD searched, at 0 K with static nuclei. One-shot HSE06 is HSE06's energy and levels on r²SCAN+rVV10's orbitals, without self-consistency. r²SCAN+rVV10's adsorption energies of water, with no vibrations, against 10 heats measured on oxides' powders: 39% off on average (our mark is 25%), and 10 are too large in size; the changes between them are 59% off (mark 50%), and 26 of 33 go the right way. This missed our marks. r²SCAN+rVV10's adsorption energies of water and ammonia, with no vibrations, against 6 from thermal desorption off single faces of TiO2 and MgO: 24% off on average (our mark is 25%), and 5 are too large in size; the changes between them are 40% off (mark 50%), and 6 of 6 go the right way. This met our marks. r²SCAN+rVV10's surface energies with water, against 7 measured on powders: 62% off on average (our mark is 25%), and 0 are too large in size; the changes between them are 92% off (mark 50%), and 13 of 17 go the right way. This missed our marks. A search with twice the effort, from another seed, found a lower form, by over 0.02 J/m², in 3 of 34 films with an ending or moved ions that keep their phase. The largest gain was 0.09 J/m², or 8% of their mean surface energy. The records give the forms so found, but a film with no such start may have missed as much."], "members": [{"member": "n = 1", "r²SCAN+rVV10": 0.95, "r²SCAN": 0.793, "PBEsol": 0.741, "LDA": 0.723, "one-shot HSE06": 0.79}, {"member": "n = 3", "r²SCAN+rVV10": -1.179, "r²SCAN": -1.247, "PBEsol": -1.099, "LDA": -1.45, "one-shot HSE06": -1.038}, {"member": "n = 4", "note": "It was cut through a plane of cations, which left at least one face grooved or stepped, with its outer plane only partly filled. Its layers here are equal groups of cations in order of their heights as cut, and one may span two planes. It lies on another cut of the crystal than the one that breaks the fewest bonds, on which it ended higher or left its phase. Like films may lie on either cut, and a difference between them can be mainly due to that. The bare film that its change counts from lies on another cut of the crystal, so that change includes rearranging the film from one cut to the other. Some of its molecules are on no cation, and its levels depend on how those are turned, so they aren't compared.", "r²SCAN+rVV10": -1.583, "r²SCAN": -1.564, "PBEsol": -1.479, "LDA": -2.019, "one-shot HSE06": -1.288}], "agreement": {"margin": 0.02, "all methods": {"on_each_member's_sign": {"agree": 3, "disagree": 0}, "on_each_pair's_order": {"agree": 3, "disagree": 0}}, "r²SCAN against r²SCAN+rVV10": {"on_each_member's_sign": {"agree": 3, "disagree": 0}, "on_each_pair's_order": {"agree": 3, "disagree": 0}, "mean_difference": -0.0687, "mean_absolute_difference_as_percent_of_the_mean_size": 6.6, "mean_absolute_difference_in_changes_between_members_as_percent_of_their_mean_size": 6.9}, "PBEsol against r²SCAN+rVV10": {"on_each_member's_sign": {"agree": 3, "disagree": 0}, "on_each_pair's_order": {"agree": 3, "disagree": 0}, "mean_difference": -0.00833, "mean_absolute_difference_as_percent_of_the_mean_size": 10.6, "mean_absolute_difference_in_changes_between_members_as_percent_of_their_mean_size": 12.4}, "LDA against r²SCAN+rVV10": {"on_each_member's_sign": {"agree": 3, "disagree": 0}, "on_each_pair's_order": {"agree": 3, "disagree": 0}, "mean_difference": -0.311, "mean_absolute_difference_as_percent_of_the_mean_size": 25.2, "mean_absolute_difference_in_changes_between_members_as_percent_of_their_mean_size": 8.3}, "one-shot HSE06 against r²SCAN+rVV10": {"on_each_member's_sign": {"agree": 3, "disagree": 0}, "on_each_pair's_order": {"agree": 3, "disagree": 0}, "mean_difference": 0.092, "mean_absolute_difference_as_percent_of_the_mean_size": 16.1, "mean_absolute_difference_in_changes_between_members_as_percent_of_their_mean_size": 18.0}}}, {"quantity": "the film's energy over the compound's usual crystal, against free H2O at 0 K, in meV per cation", "methods_and_checks": ["Single points, in VASP unless another code is named, on r²SCAN+rVV10 structures that the learned potential PET-MAD searched, at 0 K with static nuclei. One-shot HSE06 is HSE06's energy and levels on r²SCAN+rVV10's orbitals, without self-consistency. r²SCAN+rVV10's adsorption energies of water, with no vibrations, against 10 heats measured on oxides' powders: 39% off on average (our mark is 25%), and 10 are too large in size; the changes between them are 59% off (mark 50%), and 26 of 33 go the right way. This missed our marks. r²SCAN+rVV10's adsorption energies of water and ammonia, with no vibrations, against 6 from thermal desorption off single faces of TiO2 and MgO: 24% off on average (our mark is 25%), and 5 are too large in size; the changes between them are 40% off (mark 50%), and 6 of 6 go the right way. This met our marks. r²SCAN+rVV10's surface energies with water, against 7 measured on powders: 62% off on average (our mark is 25%), and 0 are too large in size; the changes between them are 92% off (mark 50%), and 13 of 17 go the right way. This missed our marks. A search with twice the effort, from another seed, found a lower form, by over 0.02 J/m², in 3 of 34 films with an ending or moved ions that keep their phase. The largest gain was 0.09 J/m², or 8% of their mean surface energy. The records give the forms so found, but a film with no such start may have missed as much."], "members": [{"member": "n = 1", "r²SCAN+rVV10": 169.8, "r²SCAN": 141.7, "PBEsol": 132.4, "LDA": 129.1, "one-shot HSE06": 141.1}, {"member": "n = 3", "r²SCAN+rVV10": -210.6, "r²SCAN": -222.7, "PBEsol": -196.3, "LDA": -259.1, "one-shot HSE06": -185.3}, {"member": "n = 4", "note": "It was cut through a plane of cations, which left at least one face grooved or stepped, with its outer plane only partly filled. Its layers here are equal groups of cations in order of their heights as cut, and one may span two planes. It lies on another cut of the crystal than the one that breaks the fewest bonds, on which it ended higher or left its phase. Like films may lie on either cut, and a difference between them can be mainly due to that. The bare film that its change counts from lies on another cut of the crystal, so that change includes rearranging the film from one cut to the other. Some of its molecules are on no cation, and its levels depend on how those are turned, so they aren't compared.", "r²SCAN+rVV10": -282.7, "r²SCAN": -279.3, "PBEsol": -264.2, "LDA": -360.6, "one-shot HSE06": -230.0}], "agreement": {"margin": 3.0, "all methods": {"on_each_member's_sign": {"agree": 3, "disagree": 0}, "on_each_pair's_order": {"agree": 3, "disagree": 0}}, "r²SCAN against r²SCAN+rVV10": {"on_each_member's_sign": {"agree": 3, "disagree": 0}, "on_each_pair's_order": {"agree": 3, "disagree": 0}, "mean_difference": -12.3, "mean_absolute_difference_as_percent_of_the_mean_size": 6.6, "mean_absolute_difference_in_changes_between_members_as_percent_of_their_mean_size": 7.0}, "PBEsol against r²SCAN+rVV10": {"on_each_member's_sign": {"agree": 3, "disagree": 0}, "on_each_pair's_order": {"agree": 3, "disagree": 0}, "mean_difference": -1.53, "mean_absolute_difference_as_percent_of_the_mean_size": 10.6, "mean_absolute_difference_in_changes_between_members_as_percent_of_their_mean_size": 12.4}, "LDA against r²SCAN+rVV10": {"on_each_member's_sign": {"agree": 3, "disagree": 0}, "on_each_pair's_order": {"agree": 3, "disagree": 0}, "mean_difference": -55.7, "mean_absolute_difference_as_percent_of_the_mean_size": 25.2, "mean_absolute_difference_in_changes_between_members_as_percent_of_their_mean_size": 8.2}, "one-shot HSE06 against r²SCAN+rVV10": {"on_each_member's_sign": {"agree": 3, "disagree": 0}, "on_each_pair's_order": {"agree": 3, "disagree": 0}, "mean_difference": 16.4, "mean_absolute_difference_as_percent_of_the_mean_size": 16.1, "mean_absolute_difference_in_changes_between_members_as_percent_of_their_mean_size": 18.0}}}, {"quantity": "the film's gap, in eV", "methods_and_checks": ["Single points, in VASP unless another code is named, on r²SCAN+rVV10 structures that the learned potential PET-MAD searched, at 0 K with static nuclei. One-shot HSE06 is HSE06's energy and levels on r²SCAN+rVV10's orbitals, without self-consistency. The crystals' ionisation energies in HSE06, one-shot or self-consistent, against 9 from photoemission on oxides and GaN: 7% off on average (our mark is 10%), and 3 are too large in size; the changes between them are 71% off (mark 50%), and 24 of 27 go the right way. This missed our marks. A search with twice the effort, from another seed, found a lower form, by over 0.02 J/m², in 3 of 34 films with an ending or moved ions that keep their phase. The largest gain was 0.09 J/m², or 8% of their mean surface energy. The records give the forms so found, but a film with no such start may have missed as much. With hydrogen on the faces, the levels depend on which of several nearly tied arrangements is lowest. In 33 of our first 94 watered films with several forms, those within 0.1 eV of each other differed by over 0.5 eV in the vacuum's step, and by up to 1.9 eV, or 30% of an ionisation energy. One-shot gaps are wider than self-consistent ones by 10% in TiO2, 32% in CeO2, and within 5% of them in our other compounds that had both."], "members": [{"member": "n = 1", "r²SCAN+rVV10": 2.3, "one-shot HSE06": 3.21}, {"member": "n = 3", "r²SCAN+rVV10": 2.64, "one-shot HSE06": 3.58}, {"member": "n = 4", "note": "It was cut through a plane of cations, which left at least one face grooved or stepped, with its outer plane only partly filled. Its layers here are equal groups of cations in order of their heights as cut, and one may span two planes. It lies on another cut of the crystal than the one that breaks the fewest bonds, on which it ended higher or left its phase. Like films may lie on either cut, and a difference between them can be mainly due to that. The bare film that its change counts from lies on another cut of the crystal, so that change includes rearranging the film from one cut to the other. Some of its molecules are on no cation, and its levels depend on how those are turned, so they aren't compared."}], "agreement": {"margin": 0.05, "one-shot HSE06 against r²SCAN+rVV10": {"on_each_member's_sign": {"agree": 2, "disagree": 0}, "on_each_pair's_order": {"agree": 1, "disagree": 0}, "mean_difference": 0.925, "mean_absolute_difference_as_percent_of_the_mean_size": 37.4, "mean_absolute_difference_in_changes_between_members_as_percent_of_their_mean_size": 8.8}}}, {"quantity": "the crystal's ionisation energy through the film's faces, as their mean, in eV", "methods_and_checks": ["Single points, in VASP unless another code is named, on r²SCAN+rVV10 structures that the learned potential PET-MAD searched, at 0 K with static nuclei. One-shot HSE06 is HSE06's energy and levels on r²SCAN+rVV10's orbitals, without self-consistency. The crystals' ionisation energies in HSE06, one-shot or self-consistent, against 9 from photoemission on oxides and GaN: 7% off on average (our mark is 10%), and 3 are too large in size; the changes between them are 71% off (mark 50%), and 24 of 27 go the right way. This missed our marks. A search with twice the effort, from another seed, found a lower form, by over 0.02 J/m², in 3 of 34 films with an ending or moved ions that keep their phase. The largest gain was 0.09 J/m², or 8% of their mean surface energy. The records give the forms so found, but a film with no such start may have missed as much. With hydrogen on the faces, the levels depend on which of several nearly tied arrangements is lowest. In 33 of our first 94 watered films with several forms, those within 0.1 eV of each other differed by over 0.5 eV in the vacuum's step, and by up to 1.9 eV, or 30% of an ionisation energy. One-shot gaps are wider than self-consistent ones by 10% in TiO2, 32% in CeO2, and within 5% of them in our other compounds that had both."], "members": [{"member": "n = 1", "r²SCAN+rVV10": 6.93, "one-shot HSE06": 7.48}, {"member": "n = 3", "r²SCAN+rVV10": 5.69, "one-shot HSE06": 6.23}, {"member": "n = 4", "note": "It was cut through a plane of cations, which left at least one face grooved or stepped, with its outer plane only partly filled. Its layers here are equal groups of cations in order of their heights as cut, and one may span two planes. It lies on another cut of the crystal than the one that breaks the fewest bonds, on which it ended higher or left its phase. Like films may lie on either cut, and a difference between them can be mainly due to that. The bare film that its change counts from lies on another cut of the crystal, so that change includes rearranging the film from one cut to the other. Some of its molecules are on no cation, and its levels depend on how those are turned, so they aren't compared."}], "agreement": {"margin": 0.05, "one-shot HSE06 against r²SCAN+rVV10": {"on_each_member's_sign": {"agree": 2, "disagree": 0}, "on_each_pair's_order": {"agree": 1, "disagree": 0}, "mean_difference": 0.545, "mean_absolute_difference_as_percent_of_the_mean_size": 8.6, "mean_absolute_difference_in_changes_between_members_as_percent_of_their_mean_size": 0.8}}}, {"quantity": "the energy of the change from the bare film, against free H2O at 0 K, in eV for each (H2O taken up)", "methods_and_checks": ["Single points, in VASP unless another code is named, on r²SCAN+rVV10 structures that the learned potential PET-MAD searched, at 0 K with static nuclei. One-shot HSE06 is HSE06's energy and levels on r²SCAN+rVV10's orbitals, without self-consistency. r²SCAN+rVV10's adsorption energies of water, with no vibrations, against 10 heats measured on oxides' powders: 39% off on average (our mark is 25%), and 10 are too large in size; the changes between them are 59% off (mark 50%), and 26 of 33 go the right way. This missed our marks. r²SCAN+rVV10's adsorption energies of water and ammonia, with no vibrations, against 6 from thermal desorption off single faces of TiO2 and MgO: 24% off on average (our mark is 25%), and 5 are too large in size; the changes between them are 40% off (mark 50%), and 6 of 6 go the right way. This met our marks. r²SCAN+rVV10's surface energies with water, against 7 measured on powders: 62% off on average (our mark is 25%), and 0 are too large in size; the changes between them are 92% off (mark 50%), and 13 of 17 go the right way. This missed our marks. A search with twice the effort, from another seed, found a lower form, by over 0.02 J/m², in 3 of 34 films with an ending or moved ions that keep their phase. The largest gain was 0.09 J/m², or 8% of their mean surface energy. The records give the forms so found, but a film with no such start may have missed as much."], "members": [{"member": "n = 1", "r²SCAN+rVV10": -2.217, "r²SCAN": -2.09, "PBEsol": -2.006, "LDA": -2.354, "one-shot HSE06": -1.937}, {"member": "n = 3", "r²SCAN+rVV10": -2.007, "r²SCAN": -1.911, "PBEsol": -1.764, "LDA": -2.079, "one-shot HSE06": -1.734}, {"member": "n = 4", "note": "It was cut through a plane of cations, which left at least one face grooved or stepped, with its outer plane only partly filled. Its layers here are equal groups of cations in order of their heights as cut, and one may span two planes. It lies on another cut of the crystal than the one that breaks the fewest bonds, on which it ended higher or left its phase. Like films may lie on either cut, and a difference between them can be mainly due to that. The bare film that its change counts from lies on another cut of the crystal, so that change includes rearranging the film from one cut to the other. Some of its molecules are on no cation, and its levels depend on how those are turned, so they aren't compared.", "r²SCAN+rVV10": -1.685, "r²SCAN": -1.575, "PBEsol": -1.493, "LDA": -1.813, "one-shot HSE06": -1.412}], "agreement": {"margin": 0.03, "all methods": {"on_each_member's_sign": {"agree": 3, "disagree": 0}, "on_each_pair's_order": {"agree": 3, "disagree": 0}}, "r²SCAN against r²SCAN+rVV10": {"on_each_member's_sign": {"agree": 3, "disagree": 0}, "on_each_pair's_order": {"agree": 3, "disagree": 0}, "mean_difference": 0.111, "mean_absolute_difference_as_percent_of_the_mean_size": 5.6, "mean_absolute_difference_in_changes_between_members_as_percent_of_their_mean_size": 5.8}, "PBEsol against r²SCAN+rVV10": {"on_each_member's_sign": {"agree": 3, "disagree": 0}, "on_each_pair's_order": {"agree": 3, "disagree": 0}, "mean_difference": 0.215, "mean_absolute_difference_as_percent_of_the_mean_size": 10.9, "mean_absolute_difference_in_changes_between_members_as_percent_of_their_mean_size": 9.6}, "LDA against r²SCAN+rVV10": {"on_each_member's_sign": {"agree": 3, "disagree": 0}, "on_each_pair's_order": {"agree": 3, "disagree": 0}, "mean_difference": -0.112, "mean_absolute_difference_as_percent_of_the_mean_size": 5.7, "mean_absolute_difference_in_changes_between_members_as_percent_of_their_mean_size": 12.2}, "one-shot HSE06 against r²SCAN+rVV10": {"on_each_member's_sign": {"agree": 3, "disagree": 0}, "on_each_pair's_order": {"agree": 3, "disagree": 0}, "mean_difference": 0.275, "mean_absolute_difference_as_percent_of_the_mean_size": 14.0, "mean_absolute_difference_in_changes_between_members_as_percent_of_their_mean_size": 1.3}}}, {"quantity": "the mean surface stress, in N/m", "methods_and_checks": ["Single points, in VASP unless another code is named, on r²SCAN+rVV10 structures that the learned potential PET-MAD searched, at 0 K with static nuclei. One-shot HSE06 is HSE06's energy and levels on r²SCAN+rVV10's orbitals, without self-consistency. It hasn't been checked against measurements. A search with twice the effort, from another seed, found a lower form, by over 0.02 J/m², in 3 of 34 films with an ending or moved ions that keep their phase. The largest gain was 0.09 J/m², or 8% of their mean surface energy. The records give the forms so found, but a film with no such start may have missed as much."], "members": [{"member": "n = 1", "r²SCAN+rVV10": -0.29}, {"member": "n = 3", "r²SCAN+rVV10": 0.77}, {"member": "n = 4", "note": "It was cut through a plane of cations, which left at least one face grooved or stepped, with its outer plane only partly filled. Its layers here are equal groups of cations in order of their heights as cut, and one may span two planes. It lies on another cut of the crystal than the one that breaks the fewest bonds, on which it ended higher or left its phase. Like films may lie on either cut, and a difference between them can be mainly due to that. The bare film that its change counts from lies on another cut of the crystal, so that change includes rearranging the film from one cut to the other. Some of its molecules are on no cation, and its levels depend on how those are turned, so they aren't compared.", "r²SCAN+rVV10": 0.28}]}, {"quantity": "the polar shift in the film's middle, as a percentage of the crystal's", "methods_and_checks": ["Single points, in VASP unless another code is named, on r²SCAN+rVV10 structures that the learned potential PET-MAD searched, at 0 K with static nuclei. One-shot HSE06 is HSE06's energy and levels on r²SCAN+rVV10's orbitals, without self-consistency. It hasn't been checked against measurements. A search with twice the effort, from another seed, found a lower form, by over 0.02 J/m², in 3 of 34 films with an ending or moved ions that keep their phase. The largest gain was 0.09 J/m², or 8% of their mean surface energy. The records give the forms so found, but a film with no such start may have missed as much. With hydrogen on the faces, the levels depend on which of several nearly tied arrangements is lowest. In 33 of our first 94 watered films with several forms, those within 0.1 eV of each other differed by over 0.5 eV in the vacuum's step, and by up to 1.9 eV, or 30% of an ionisation energy."], "members": [{"member": "n = 1", "r²SCAN+rVV10": 100.0}, {"member": "n = 3", "r²SCAN+rVV10": 100.0}, {"member": "n = 4", "note": "It was cut through a plane of cations, which left at least one face grooved or stepped, with its outer plane only partly filled. Its layers here are equal groups of cations in order of their heights as cut, and one may span two planes. It lies on another cut of the crystal than the one that breaks the fewest bonds, on which it ended higher or left its phase. Like films may lie on either cut, and a difference between them can be mainly due to that. The bare film that its change counts from lies on another cut of the crystal, so that change includes rearranging the film from one cut to the other. Some of its molecules are on no cation, and its levels depend on how those are turned, so they aren't compared.", "r²SCAN+rVV10": 100.0}]}]}